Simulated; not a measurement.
{"formula": "NiCu3Zn2", "space_group": "C2/m", "property": "electric field gradients and quadrupole couplings", "method": {"name": "r²SCAN", "program": "our DFT code", "known_error": "In our tests on 74 crystals, 83 quadrupole couplings of various elements lay typically 10% from the measured ones, and within 25% four times in five, though small ones can be far off."}, "notes": ["The gradients are for atoms at rest. Vzz is the tensor's principal value of largest size. A coupling is the size of eQVzz/h, for the isotope's tabulated quadrupole moment Q (Stone, IAEA, INDC(NDS)-0833, 2021). A site's number counts its element's sites in the structure's order.", "The gradient at Ni is less sure than the known error says. In our repeats of gradients over 0.3 × 10²¹ V/m² that passed our other checks, our DFT code's and VASP's sizes differed by over a quarter at 17 of 48 sites of Ni and 12 of 44 of Ir, against 4% of all others."], "caution": "Some of these results are doubtful; see the notes after them.", "structure": {"cell": {"a": 10.871, "b": 3.607, "c": 8.104, "beta": 116.58}, "sites": [["Ni", "4i", 0.1265, 0, 0.1233], ["Cu", "4i", 0.0439, 0, 0.376], ["Cu", "4i", 0.29, 0, 0.6225], ["Cu", "4i", 0.3752, 0, 0.3802], ["Zn", "4i", 0.2087, 0, 0.8678], ["Zn", "4i", 0.4658, 0, 0.1293]], "relaxed_in": "r²SCAN", "starting_structure": "a calculated one from the Alexandria database"}, "values": {"sites": {"Ni": {"Vzz_1e21_V_per_m2": -1.14, "asymmetry": 0.98, "isotope": "61Ni", "quadrupole_coupling_size_MHz": 4.46, "highest_NQR_line_MHz": 2.57}, "Cu1": {"Vzz_1e21_V_per_m2": -1.51, "asymmetry": 0.98, "isotope": "63Cu", "quadrupole_coupling_size_MHz": 8.06, "highest_NQR_line_MHz": 4.63}, "Cu2": {"Vzz_1e21_V_per_m2": -1.21, "asymmetry": 0.91, "Vzz_axis": "along b", "isotope": "63Cu", "quadrupole_coupling_size_MHz": 6.43, "highest_NQR_line_MHz": 3.62}, "Cu3": {"Vzz_1e21_V_per_m2": -1.26, "asymmetry": 0.6, "Vzz_axis": "at 70° to its shortest bond (to Cu)", "isotope": "63Cu", "quadrupole_coupling_size_MHz": 6.69, "highest_NQR_line_MHz": 3.54}, "Zn1": {"Vzz_1e21_V_per_m2": -2.12, "asymmetry": 0.88, "isotope": "67Zn", "quadrupole_coupling_size_MHz": 6.24, "highest_NQR_line_MHz": 1.68}, "Zn2": {"Vzz_1e21_V_per_m2": 2.12, "asymmetry": 0.63, "isotope": "67Zn", "quadrupole_coupling_size_MHz": 6.25, "highest_NQR_line_MHz": 1.76}}}, "ground_state": {"method": "r²SCAN", "program": "our DFT code", "energy_above_hull_meV_per_atom": 39, "magnetic_order": "none"}, "notes_on_the_results": {"notes": ["By Löwdin's projections, Cu1's d orbitals hold 9.81 electrons, and dxy + dx²−y² − (dxz + dyz)/2 − dz² is 0.00, with z along the axis of Vzz; Cu2's d orbitals hold 9.80 electrons, and dxy + dx²−y² − (dxz + dyz)/2 − dz² is 0.00, with z along the axis of Vzz; Cu3's d orbitals hold 9.80 electrons, and dxy + dx²−y² − (dxz + dyz)/2 − dz² is +0.01, with z along the axis of Vzz. These counts move charge from anions to cations, so they compare only between sites with like neighbours, and to about 0.03 electron. A positive imbalance makes Vzz more positive, but uneven p orbitals, which aren't counted, often outweigh it.", "At Ni, Zn1 and Zn2, a coarser mesh of k-points may change the gradient by up to a quarter, or by 0.04 × 10²¹ V/m² where it is small.", "Where the asymmetry is near 1, Vzz's sign and axis say little."]}, "run_times": {"this_property": ["Our DFT code, r²SCAN single point with electric field gradients, 2 runs (12 atoms): 13 s (735 k-points) and 37 s (1,470 k-points) on 16 vCPUs (AMD EPYC).", "Our DFT code, r²SCAN single point (12 atoms, 735 k-points): 35 s on 16 vCPUs (AMD EPYC).", "Together these used 23 vCPU-minutes."]}}